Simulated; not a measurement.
{"formula": "LiEu2Ge3", "space_group": "Pnnm", "property": "plasma frequency and Fermi velocity", "method": {"name": "r²SCAN", "program": "The DFT code and BoltzTraP2 26.3.1", "known_error": "In our tests on 28 metals, its plasma frequencies missed the measured ones by 13% in the median and were mostly too high, most of all in the magnets Fe and FeSn, at 1.7 and 2.6 times the measured."}, "notes": ["BoltzTraP2 interpolated the bands from 475 irreducible k-points. The sums over the Fermi surface are at 300 K, without spin–orbit coupling. The plasma frequency is Drude's, unscreened. All electrons are taken to have one mean free path λ, which isn't calculated. Correlations that make electrons heavier are left out.", "These are the figures of the magnetic order that is given, and can change much with that order.", "The remaining notes are on the crystal's structure and ground state.", "r²SCAN puts Eu's filled 4f levels too high, which narrows the gap of a compound of divalent Eu or closes it, and its volume can be 5% too small.", "r²SCAN can choose the wrong magnetic order in a metal."], "caution": "The crystal's structure or ground state is in some doubt; see the notes after the results.", "values": {"plasma_frequency_eV": 1.48, "rms_fermi_velocity_1e5_m_per_s": 1.86, "resistivity_times_mean_free_path_1e-16_ohm_m2": 46.0, "lowest_plasma_frequency_eV": 0.3, "highest_plasma_frequency_eV": 2.32, "resistivity_times_mean_free_path_along_best_axis_1e-16_ohm_m2": 19.2, "resistivity_times_mean_free_path_along_worst_axis_1e-16_ohm_m2": 846}, "structure": {"cell": {"a": 10.889, "b": 11.54, "c": 4.478}, "sites": [["Li", "4g", 0.1396, 0.2168, 0], ["Eu", "4g", 0.1779, 0.9302, 0], ["Eu", "4g", 0.4487, 0.1487, 0], ["Ge", "4g", 0.1109, 0.4566, 0], ["Ge", "4g", 0.2454, 0.6407, 0], ["Ge", "4g", 0.4713, 0.6028, 0]], "relaxed_in": "r²SCAN", "starting_structure": "a measured one from the Crystallography Open Database"}, "ground_state": {"method": "r²SCAN", "program": "dft", "energy_above_hull_meV_per_atom": 4, "magnetic_order": "antiferromagnetic", "kind_of_order_is_decided_in_this_method": false}, "notes_on_the_results": {"notes": ["The plasma frequency is 2.32 eV along c, 1.04 along a and 0.30 along b, with a root mean square of 1.48. On their own k-mesh, these sums have 0.57 states per eV and atom at the Fermi level.", "The resistivity times λ is 19.2 × 10⁻¹⁶ Ω m² along c, 84.9 along a and 846 along b, with a harmonic mean of 46.0.", "The remaining notes are on the crystal's structure and ground state.", "The magnetic order is undecided, since the lowest states are too close to rank with confidence."]}, "run_times": {"this_property": ["r²SCAN single point with band energies, 8 runs (24 atoms, 192 k-points, spin-polarised): from 1.9 min (bands at 32 k-points) to 8.3 min (bands at 320 k-points) on 16 vCPUs (AMD EPYC), summing to 41 min.", "BoltzTraP2, band interpolation and Boltzmann transport, 4 runs (24 atoms, 64 bands): from 8 s (32 irreducible k-points) to 11 s (475 irreducible k-points) on 4 vCPUs, summing to 35 s.", "Together these used 11 vCPU-hours."]}}